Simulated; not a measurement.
{"formula": "K3WO(SH)S3", "space_group": "Pmn2_1", "property": "Pockels effect", "method": {"name": "r²SCAN perturbation theory for χ⁽²⁾, the Raman tensors and the Born charges, and r²SCAN+rVV10 finite displacements for the vibrations at Γ, in a clamped cell at 0 K and at low optical frequency", "program": "The DFT code, with our own scripts for combining those by Veithen, Gonze and Ghosez's formula", "known_error": "In our tests on ten bulk crystals with gaps over 1.5 eV in r²SCAN, a main entry was typically 16% from the measured one and 0.6 to 1.3 times it, but three or four times off against films of AlN and GaN, and other entries were rougher."}, "notes": ["r is in Voigt's notation, with x, y and z along a, b and c. Symmetry gives the entries that aren't listed, and all change sign in the inverted crystal.", "Each largest value is over all polarisations of the light and directions of the field. The field's sense, which isn't given, is the one that makes r positive, and its parts' signs follow that.", "A field E changes the refractive index n by −n³rE/2.", "The groups that contain hydrogen are held in one orientation here. In a real crystal such groups often turn or are disordered, which can average their share of the effect away.", "The values leave out spin–orbit coupling.", "The remaining notes are on the crystal's structure and ground state.", "The gap in r²SCAN+rVV10 is typically 20 to 30% too narrow, by our tests."], "structure": {"cell": {"a": 9.514, "b": 6.338, "c": 8.037}, "sites": [["K", "2a", 0, -0.0006, 0], ["K", "4b", 0.2285, 0.6079, 0.2557], ["W", "2a", 0, 0.9968, 0.51], ["O", "2a", 0, 0.8681, 0.3176], ["H", "2a", 0, 0.5911, 0.8243], ["S", "2a", 0, 0.3424, 0.4767], ["S", "2a", 0, 0.4964, 0.9744], ["S", "4b", 0.1888, 0.8999, 0.6507]], "relaxed_in": "r²SCAN+rVV10", "starting_structure": "a calculated one from the Materials Project"}, "values": {"largest_r_pm_per_V": 1.75, "largest_n3r_pm_per_V": 11.4, "largest_n3r_over_the_permittivity_along_the_field_pm_per_V": 1.97, "of_the_largest_r": {"light_polarised": "along a", "field": "along c", "electrons_part_pm_per_V": 0.93, "ions_part_pm_per_V": 0.81, "clamped_permittivity_along_the_field": 5.81, "vibrations_that_give_most": [{"frequency_cm-1": 119, "part_pm_per_V": 0.37, "kinetic_energy": "64% on K and 33% on S"}, {"frequency_cm-1": 193, "part_pm_per_V": 0.31, "kinetic_energy": "80% on S and 16% on K"}, {"frequency_cm-1": 88, "part_pm_per_V": 0.25, "kinetic_energy": "45% on S, 42% on K and 11% on W"}]}, "r_pm_per_V": {"r13": -1.75, "r51": -1.13, "r42": 0.97, "r23": -0.91, "r33": 0.01}, "electrons_parts_pm_per_V": {"r13": -0.93, "r51": -1.05, "r42": 0.23, "r23": 0.21, "r33": -0.33}, "ions_parts_pm_per_V": {"r13": -0.81, "r51": -0.08, "r42": 0.74, "r23": -1.12, "r33": 0.34}, "refractive_indices_for_light_polarised": {"along a": 1.872, "along b": 1.868, "along c": 1.764}}, "ground_state": {"method": "r²SCAN+rVV10", "program": "dft", "energy_above_hull_meV_per_atom": 0, "magnetic_order": "none"}, "notes_on_the_results": {"notes": ["The electrons' response keeps r²SCAN's own gap, which is about 2.6 eV on its k-mesh, though a mesh can miss the band edges. The cell is clamped, as above its acoustic resonances, so the part that a piezoelectric strain adds is left out.", "The product n³r is largest for about the same light and field as r.", "The ratio of n³r to the clamped permittivity along the field is largest for about the same light and field as r."]}, "run_times": {"this_property": ["r²SCAN DFPT Raman tensors and χ⁽²⁾ with their ground state (20 atoms, 36 k-points, further k-points of its own for the field's response): 2.8 min on 16 vCPUs (Intel Xeon).", "r²SCAN+rVV10 finite-difference Γ-point phonons with their ground state (20 atoms, 36 k-points): 2.2 min on 16 vCPUs (AMD EPYC).", "r²SCAN DFPT permittivity and Born charges with their ground state (20 atoms, 36 k-points, further k-points of its own for the field's response): 18 s on 16 vCPUs (AMD EPYC).", "Together these used 84 vCPU-minutes."]}}